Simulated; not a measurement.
{"formula": "TaNb6Rh", "space_group": "Amm2", "property": "relaxed structure and formation energy", "method": {"name": "r²SCAN", "program": "dft", "known_error": "On alloys and other crystals with few anions or none in our tests, it missed measured formation enthalpies by 0.05 eV per atom and volumes by 1.5% on average. Its competing phases and elements may have used one too. Put on one zero, their energies agreed within 0.13 meV per atom in nine of ten, but about one magnetic run in fifty ended in another state."}, "notes": ["A learned potential took the relaxation's first steps, and DFT finished it. No distortion of lower symmetry was looked for, except any that an order of spins or orbitals brings, so the crystal may be unstable against one.", "The values with spin–orbit coupling rest on a further run, with no atom moved. All the others leave it out.", "The hull is built from a list of measured and predicted phases of these elements, in the same method. Most of those were relaxed by a learned potential and then loosely by DFT, which in a few left the potential's cell as it was.", "In our tests the cohesive energies of 22 transition metals missed by 0.4 eV per atom on average, and a compound carries its elements' errors in proportion.", "The states at the Fermi level are averaged over about 0.1 eV.", "A label such as Nb1 counts that element's sites, in the structure's order.", "The formation energy is relative to bcc Ta, bcc Nb and fcc Rh.", "Our list of phases has no other structure of this formula, so none was compared."], "values": {"formation_energy_eV_per_atom": -0.181, "energy_above_hull_meV_per_atom": 0, "cohesive_energy_eV_per_atom": 6.68, "band_gap_eV": 0.0, "states_at_fermi_level_per_eV_per_atom": 0.68, "unenhanced_sommerfeld_coefficient_mJ_per_K2_per_mol_of_atoms": 1.6, "density_g_per_cm3": 10.05, "volume_Å3_per_atom": 17.38, "magnetic_order": "none", "formation_energy_with_spin_orbit_eV_per_atom": -0.183, "band_gap_with_spin_orbit_eV": 0.0, "states_at_fermi_level_with_spin_orbit_per_eV_per_atom": 0.69, "dimensions_of_bonding": 3, "is_polar": true, "nearest_neighbours_Å": {"Ta–Rh": 2.77, "Nb–Nb": 2.82}, "neighbours": {"Ta": "2 Rh at 2.77 Å, 10 Nb (6 at 2.84, 2 at 3.22 and 2 at 3.28 Å) and 2 Ta at 3.29 Å", "Nb1": "12 Nb (6 at 2.82 to 2.85 and 6 at 3.23 to 3.29 Å) and 2 Rh at 2.83 Å", "Nb2": "12 Nb (6 at 2.84 to 2.85 and 6 at 3.25 to 3.29 Å) and 2 Ta at 2.84 Å", "Nb3": "10 Nb (6 at 2.82 to 2.84 and 4 at 3.23 to 3.29 Å), 2 Rh at 2.82 Å and 2 Ta at 3.22 and 3.28 Å", "Nb4": "10 Nb (6 at 2.82, 2 at 3.25 and 2 at 3.29 Å), 2 Ta at 2.84 Å and 2 Rh at 3.24 and 3.25 Å", "Rh": "2 Ta at 2.77 Å, 10 Nb (6 at 2.82 to 2.83 and 4 at 3.24 to 3.25 Å) and 2 Rh at 3.29 Å"}, "lowest_mixture_of_other_formulas": [{"formula": "Nb8Rh", "space_group": "I4/mmm", "share_of_atoms": 0.703, "formation_energy_eV_per_atom": -0.157, "structure_is_from": "OQMD"}, {"formula": "Ta4Nb4Rh", "space_group": "I4/mmm", "share_of_atoms": 0.197, "formation_energy_eV_per_atom": -0.186, "structure_is_from": "Alexandria"}, {"formula": "Ta3Nb3Rh2", "space_group": "Pmm2", "share_of_atoms": 0.1, "formation_energy_eV_per_atom": -0.342, "structure_is_from": "OQMD"}], "energy_above_that_mixture_meV_per_atom": -1}, "structure": {"cell": {"a": 3.294, "b": 9.209, "c": 9.168}, "sites": [["Ta", "2a", 0, 0, 0], ["Nb", "2a", 0, 0, 0.494], ["Nb", "2b", 0.5, 0, 0.7476], ["Nb", "4d", 0, 0.249, 0.2459], ["Nb", "4e", 0.5, 0.2483, 0.496], ["Rh", "2b", 0.5, 0, 0.2436]], "relaxed_in": "r²SCAN", "before_relaxation": {"source": "a calculated one from the Alexandria database", "space_group": "Amm2", "cell": {"a": 3.305, "b": 9.277, "c": 9.243}, "sites": [["Ta", "2a", 0, 0, 0], ["Nb", "2a", 0, 0, 0.4947], ["Nb", "2b", 0.5, 0, 0.748], ["Nb", "4d", 0, 0.2493, 0.2462], ["Nb", "4e", 0.5, 0.2485, 0.4964], ["Rh", "2b", 0.5, 0, 0.244]]}}, "notes_on_the_results": {"notes": ["The relaxed crystal is itself among the listed phases, one from Alexandria.", "No lower state came from starting with parallel spins."]}, "run_times": {"relaxation_and_ground_state": ["The learned potential PET-MAD, first guess at the structure, which DFT may not use (8 atoms): 15 s on 4 vCPUs (AMD EPYC).", "r²SCAN single point, 5 runs (8 atoms): from 11 s (64 k-points, spin-polarised) to 37 s (640 k-points) on 4 vCPUs (AMD EPYC), summing to 2.0 min.", "r²SCAN relaxation, 2 runs (8 atoms): 13 s (640 k-points, 4 steps) and 14 s (256 k-points, 6 steps) on 16 vCPUs (AMD EPYC).", "r²SCAN single point with band energies (8 atoms, 288 k-points, bands at 247 k-points): 14 s on 16 vCPUs (AMD EPYC).", "r²SCAN single point with density of states (8 atoms, 225 k-points, 1,800-point k-mesh for the density of states): 14 s on 16 vCPUs (AMD EPYC).", "r²SCAN+SOC single point with density of states (8 atoms, 225 k-points, 1,800-point k-mesh for the density of states): 52 s on 16 vCPUs (AMD EPYC).", "Together these used 38 vCPU-minutes."]}}